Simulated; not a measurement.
{"formula": "HfRu5Ga4", "space_group": "P4/mmm", "property": "relaxed structure and formation energy", "method": {"name": "r²SCAN", "program": "dft", "known_error": "On alloys and other crystals with few anions or none in our tests, it missed measured formation enthalpies by 0.05 eV per atom and volumes by 1.5% on average. Its competing phases and elements may have used any of our builds. Put on one zero, their energies agreed within 0.13 meV per atom in nine of ten, but about one magnetic run in fifty ended in another state."}, "notes": ["A learned potential took the relaxation's first steps, and DFT finished it. No distortion of lower symmetry was looked for, except any that an order of spins or orbitals brings, so the crystal may be unstable against one.", "The values with spin–orbit coupling rest on a further run, with no atom moved and the spins started along c. All the others leave it out.", "The hull is built from a list of measured and predicted phases of these elements, in the same method. Most of those were relaxed by a learned potential and then loosely by DFT, which in a few left the potential's cell as it was.", "In our tests the cohesive energies of 22 transition metals missed by 0.4 eV per atom on average, and a compound carries its elements' errors in proportion.", "The states at the Fermi level are averaged over about 0.1 eV.", "A label such as Ru1 counts that element's sites, in the structure's order.", "The formation energy is relative to hcp Hf, hcp Ru and α-Ga.", "Our list of phases has no other structure of this formula, so none was compared.", "The magnetic orders were compared without spin–orbit coupling, which is strong on Ru, and can change which is lowest."], "caution": "Some of these results are doubtful; see the notes after them.", "values": {"formation_energy_eV_per_atom": -0.431, "energy_above_hull_meV_per_atom": 55, "cohesive_energy_eV_per_atom": 5.35, "band_gap_eV": 0.0, "states_at_fermi_level_per_eV_per_atom": 0.65, "unenhanced_sommerfeld_coefficient_mJ_per_K2_per_mol_of_atoms": 1.53, "density_g_per_cm3": 11.26, "volume_Å3_per_atom": 14.19, "magnetic_order": "ferromagnetic", "kind_of_order_is_decided_in_this_method": false, "net_moment_μB_per_formula_unit": 0.79, "formation_energy_with_spin_orbit_eV_per_atom": -0.433, "band_gap_with_spin_orbit_eV": 0.0, "states_at_fermi_level_with_spin_orbit_per_eV_per_atom": 0.66, "dimensions_of_bonding": 3, "is_polar": false, "nearest_neighbours_Å": {"Ru–Ga": 2.62, "Hf–Ru": 2.73}, "neighbours": {"Hf": "8 Ru at 2.73 Å, 4 Hf at 3.08 Å and 2 Ga at 3.09 Å", "Ru1": "8 Ga at 2.63 Å and 6 Ru (2 at 2.93 and 4 at 3.08 Å)", "Ru2": "4 Ga at 2.62 Å, 4 Hf at 2.73 Å and 5 Ru (1 at 2.91 and 4 at 3.08 Å)", "Ru3": "8 Ga at 2.62 Å and 6 Ru (1 at 2.91, 1 at 2.93 and 4 at 3.08 Å)", "Ga1": "8 Ru at 2.62 Å, 5 Ga (1 at 2.92 and 4 at 3.08 Å) and 1 Hf at 3.09 Å", "Ga2": "8 Ru (4 at 2.62 and 4 at 2.63 Å) and 6 Ga (1 at 2.92, 1 at 2.94 and 4 at 3.08 Å)"}, "lowest_mixture_of_other_formulas": [{"formula": "HfRu6Ga5", "space_group": "Cmmm", "share_of_atoms": 0.8, "formation_energy_eV_per_atom": -0.462, "structure_is_from": "Alexandria"}, {"formula": "HfRu3Ga2", "space_group": "P-3m1", "share_of_atoms": 0.2, "formation_energy_eV_per_atom": -0.582, "structure_is_from": "Alexandria"}], "energy_above_that_mixture_meV_per_atom": 55}, "structure": {"cell": {"a": 3.08, "c": 14.961}, "sites": [["Hf", "1a", 0, 0, 0], ["Ru", "1d", 0.5, 0.5, 0.5], ["Ru", "2h", 0.5, 0.5, 0.1095], ["Ru", "2h", 0.5, 0.5, 0.3043], ["Ga", "2g", 0, 0, 0.2066], ["Ga", "2g", 0, 0, 0.4017]], "relaxed_in": "r²SCAN", "before_relaxation": {"source": "a calculated one from the Alexandria database", "space_group": "P4/mmm", "cell": {"a": 3.107, "c": 15.116}, "sites": [["Hf", "1a", 0, 0, 0], ["Ru", "1d", 0.5, 0.5, 0.5], ["Ru", "2h", 0.5, 0.5, 0.1085], ["Ru", "2h", 0.5, 0.5, 0.3035], ["Ga", "2g", 0, 0, 0.2056], ["Ga", "2g", 0, 0, 0.4014]]}}, "notes_on_the_results": {"notes": ["The magnetic order is undecided, since the lowest states are too close to rank with confidence. DFT often gives a metal weak moments that the real one lacks, so this one's may not be real."]}, "run_times": {"relaxation_and_ground_state": ["The learned potential PET-MAD, first guess at the structure, which DFT may not use (10 atoms): 11 s on 4 vCPUs (AMD EPYC).", "r²SCAN single point, 6 runs (10 atoms): from 11 s (256 k-points, light settings) to 31 s (256 k-points, spin-polarised, light settings) on 4 vCPUs (AMD EPYC), summing to 2.1 min.", "r²SCAN single point, 12 runs (spin-polarised): from 11 s (20 atoms, 128 k-points, light settings) to 34 s (20 atoms, 338 k-points) on 16 vCPUs (AMD EPYC), summing to 4.5 min.", "r²SCAN relaxation (10 atoms, 288 k-points, spin-polarised, 5 steps): 16 s on 16 vCPUs (AMD EPYC).", "r²SCAN single point with band energies (10 atoms, 676 k-points, bands at 162 k-points, spin-polarised): 17 s on 16 vCPUs (AMD EPYC).", "r²SCAN single point with density of states (10 atoms, 162 k-points, 1,296-point k-mesh for the density of states, spin-polarised): 13 s on 16 vCPUs (AMD EPYC).", "r²SCAN+SOC single point with density of states (10 atoms, 162 k-points, 1,296-point k-mesh for the density of states): 33 s on 16 vCPUs (AMD EPYC).", "Together these used 1.7 vCPU-hours."]}}